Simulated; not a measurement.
{"formula": "GaAlP2", "space_group": "P-4m2", "property": "Seebeck coefficient against doping and temperature", "of": {"carriers": "holes"}, "method": {"name": "Boltzmann equation at a constant relaxation time, on r²SCAN's bands with spin–orbit coupling", "program": "The DFT code and BoltzTraP2 26.3.1"}, "notes": ["BoltzTraP2 interpolated the bands from 405 k-points that symmetry leaves distinct, and misses further points near the edges by about 1 meV.", "Each mass is that of one parabolic band with as many holes and the same conductivity or Seebeck coefficient.", "The values without an axis are for grains of all orientations side by side.", "While one sign of carrier conducts, the coefficient depends on how the relaxation time changes with energy, and not on its length. The second set of values has scattering in proportion to the density of states, which in doped crystals missed measurements by more, nearly always falling short, and sometimes had the wrong sign.", "The highest power factor is sought among the dopings of 10¹⁷ to 10²¹ per cm³ that give the coefficient the carriers' own sign, and leave the Fermi level within 0.5 eV of the gap.", "Doping only moves the Fermi level in the static crystal's bands, which is crude at 10²¹ per cm³. Phonon drag and polarons are left out, and whether the crystal can be so doped or so heated isn't calculated.", "The remaining notes are on the crystal's structure and ground state.", "The gap in r²SCAN is typically 20 to 30% too narrow, by our tests."], "caution": "Some of these results are doubtful; see the notes after them.", "values": {"net_doping_per_cm3": [1e+18, 1e+19, 1e+20, 1e+21], "seebeck_coefficient_microvolt_per_K": {"300 K": [550, 356, 180, 53], "600 K": [656, 459, 266, 99], "900 K": [711, 513, 317, 137]}, "seebeck_coefficient_with_scattering_by_density_of_states_microvolt_per_K": {"300 K": [435, 250, 116, 34], "600 K": [578, 382, 204, 68], "900 K": [647, 450, 259, 97]}, "seebeck_coefficient_by_axis_microvolt_per_K": {"a": {"300 K": [547, 353, 178, 53], "600 K": [655, 457, 264, 99], "900 K": [710, 512, 316, 137]}, "c": {"300 K": [556, 362, 184, 53], "600 K": [660, 462, 269, 100], "900 K": [712, 514, 318, 137]}}, "conductivity_over_relaxation_time_1e18_per_ohm_m_s": {"300 K": [0.048, 0.48, 4.8, 49], "600 K": [0.049, 0.49, 4.9, 49], "900 K": [0.048, 0.48, 4.8, 48]}, "conductivity_over_relaxation_time_by_axis_1e18_per_ohm_m_s": {"a": {"300 K": [0.05, 0.49, 4.9, 49], "600 K": [0.049, 0.49, 4.9, 49], "900 K": [0.049, 0.49, 4.9, 48]}, "c": {"300 K": [0.045, 0.45, 4.6, 49], "600 K": [0.047, 0.47, 4.8, 48], "900 K": [0.048, 0.48, 4.8, 47]}}, "undoped_seebeck_coefficient_microvolt_per_K": {"900 K": -94}, "undoped_seebeck_coefficient_with_scattering_by_density_of_states_microvolt_per_K": {"900 K": -352}, "undoped_seebeck_coefficient_by_axis_microvolt_per_K": {"a": {"900 K": -68}, "c": {"900 K": -142}}, "undoped_conductivity_over_relaxation_time_1e18_per_ohm_m_s": {"900 K": 0.00013}, "undoped_conductivity_over_relaxation_time_by_axis_1e18_per_ohm_m_s": {"a": {"900 K": 0.00012}, "c": {"900 K": 0.00013}}, "undoped_carriers_of_each_sign_per_cm3": {"900 K": 1200000000000000.0}, "fermi_level_below_the_valence_band_top_eV": {"300 K": [-0.08, -0.02, 0.06, 0.23], "600 K": [-0.24, -0.12, 0.01, 0.22], "900 K": [-0.42, -0.24, -0.05, 0.2]}, "conductivity_mass_in_electron_masses": {"300 K": [0.59, 0.59, 0.58, 0.57], "600 K": [0.58, 0.58, 0.58, 0.58], "900 K": [0.58, 0.58, 0.58, 0.59]}, "seebeck_mass_in_electron_masses": {"300 K": [1.6, 1.6, 1.7, 1.8], "600 K": [1.8, 1.8, 1.8, 1.8], "900 K": [1.8, 1.8, 1.8, 1.8]}, "highest_power_factor_over_relaxation_time_1e10_W_per_m_K2_s": {"300 K": 18, "600 K": 51, "900 K": 90}, "doping_at_that_power_factor_per_cm3": {"300 K": 3e+20, "600 K": 6e+20, "900 K": 1e+21}, "seebeck_coefficient_at_that_power_factor_microvolt_per_K": {"300 K": 109, "600 K": 136, "900 K": 140}, "gap_of_these_bands_eV": 1.86}, "structure": {"cell": {"a": 3.867, "c": 5.464}, "sites": [["Ga", "1a", 0, 0, 0], ["Al", "1c", 0.5, 0.5, 0.5], ["P", "2g", 0, 0.5, 0.2501]], "relaxed_in": "r²SCAN", "starting_structure": "a calculated one from the Materials Project"}, "ground_state": {"method": "r²SCAN", "program": "dft", "energy_above_hull_meV_per_atom": 4, "magnetic_order": "none"}, "notes_on_the_results": {"notes": ["The bands have a gap of 1.86 eV, against a gap of 1.88 eV without spin–orbit coupling.", "Within 0.3 eV of their top, the valence bands have maxima at Γ (one valley), at Γ (one valley, 0.02 eV lower) and at Γ (one valley, 0.09 eV lower).", "The undoped values hang on the gap, and the coefficient above all on the assumption that electrons and holes have the same relaxation time. At 900 K they hold only for a perfect crystal, since a real one's defects can outnumber so few carriers. At 900 K the coefficient can be tens of μV/K off, since the sums count no state over 18 kT from the Fermi level. At 300 and 600 K the gap is too wide for the sums to give them."], "on_the_method": {"known_error": "In our only tests with gaps over 1 eV in r²SCAN, on three oxides and TiCoSb, whose gaps reach 2.2 eV, it fell short of all 14 measured coefficients, typically by a third."}}, "run_times": {"this_property": ["r²SCAN+SOC single point with band energies, 2 runs (4 atoms, 108 k-points): 8 s (bands at 13 k-points) and 13 s (bands at 60 k-points) on 4 vCPUs (AMD EPYC).", "r²SCAN+SOC single point with band energies, 2 runs (4 atoms, 108 k-points): 7 s (bands at 154 k-points) and 13 s (bands at 214 k-points) on 16 vCPUs (AMD EPYC).", "BoltzTraP2, band interpolation and Boltzmann transport (4 atoms, 16 bands, 405 irreducible k-points): 44 s on 4 vCPUs (AMD EPYC).", "BoltzTraP2, band interpolation and search for valleys (4 atoms, 16 bands, 405 irreducible k-points): 46 s on 4 vCPUs (AMD EPYC).", "Together these used 13 vCPU-minutes."]}}